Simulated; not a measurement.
{"formula": "Ag2Ni2F7", "space_group": "Fd-3m", "property": "magnetocrystalline anisotropy and orbital moments", "method": {"name": "r²SCAN with spin–orbit coupling, by second variation with a local stand-in for r²SCAN's exchange–correlation kernel in the spins' response", "program": "dft", "known_error": "On 20 ferromagnetic metals in our tests, given their measured structures and orders, it had the measured easy direction for 15 and the anisotropy constant within a factor of two for 10, but another order can reverse its sign."}, "notes": ["These values belong to the calculated collinear order, which may well not be the real one, and another order would have others.", "The finest k-mesh has 1,000 points, with 153 empty bands and a smearing of 0.1 eV.", "In the calculated order, spins are opposed in half of the Ni–Ni pairs at 3.64 Å. The real crystal's pattern can be another.", "An element's sites are numbered as they come in the structure.", "The remaining notes are on the crystal's structure and ground state.", "r²SCAN+U can choose the wrong magnetic order, or give one to a crystal that really has none."], "caution": "The crystal's structure or ground state is in some doubt; see the notes after the results.", "structure": {"origin_choice": 2, "cell": {"a": 10.307}, "sites": [["Ag", "16c", 0, 0, 0], ["Ni", "16d", 0.5, 0.5, 0.5], ["F", "8a", 0.125, 0.125, 0.125], ["F", "48f", 0.4222, 0.125, 0.125]], "relaxed_in": "r²SCAN+U (U = 2.4 eV on Ni)", "starting_structure": "a calculated one from the Alexandria database"}, "values": {"anisotropy_constant_MJ_per_m3": null}, "ground_state": {"method": "r²SCAN+U", "program": "dft", "energy_above_hull_meV_per_atom": 1, "magnetic_order": "ferrimagnetic", "kind_of_order_is_decided_in_this_method": false}, "notes_on_the_results": {"notes": ["None of the figures below is given as a value, since it is an oxide or a halide that comes out as a metal, which is often false and then spoils the anisotropy.", "Spin–orbit coupling is added to the collinear state by second variation. In r²SCAN the spin moments within atomic spheres are Ag 0.25; Ni 1.81 and −1.71; F1 0.14; F2 0.10 and 0.02 μB. This calculation leaves out the U, so its moments and gap differ from the ground state's. The net spin moment gives μ₀M = 0.25 T.", "The easy axis comes out as [1 −1 1]. Spins at right angles to it, along [110], cost 0.261 meV per magnetic atom more, so K = 0.61 MJ/m³, to within about 0.21 from the k-points and their smearing. The order has less symmetry than the crystal, and these directions are for one of its domains.", "Orbital moments within atomic spheres, in second variation, with the spins along [1 −1 1] and then along [110], and positive where parallel to the atom's spin: Ag 0.074 and 0.073; Ni 0.086 and 0.093; F1 −0.013 and −0.012 μB.", "The remaining notes are on the crystal's structure and ground state.", "The magnetic order is undecided, since the lowest states are too close to rank with confidence.", "The ground state's Fermi level lies about 0.2 eV below a gap of about 2.7 eV, with 2 holes between them for every 22 atoms.", "The crystal comes out as a metal with its U, which suits insulators: a U favours moments, and an order of charges or orbitals that would open a gap can be missed."]}, "run_times": {"this_property": ["r²SCAN single point with force-theorem magnetic anisotropy, 2 runs (22 atoms, 5×5×5 k-mesh, spin-polarised): 54 s and 2.1 min (10×10×10 k-mesh for the non-self-consistent bands) on 16 vCPUs (AMD EPYC).", "pymatgen, Ewald sums of magnetic dipoles: 1 s on 4 vCPUs (AMD EPYC).", "Together these used 48 vCPU-minutes."]}}